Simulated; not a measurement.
{"reaction": "AlMe2(OiPr) + HF → AlMe2F + iPrOH", "what": "Exchange of OiPr in isopropoxodimethylaluminium (DMAI) with HF, in the gas", "ligands": {"Me": "methyl", "OiPr": "isopropoxo"}, "about": "Each species is calculated as one uncharged molecule in vacuum, in its lowest form found, whatever its form in a real solid, liquid or vapour. Molecules are chosen to fill series, and some have never been made.", "series": ["Exchange of OiPr in MMe2(OiPr) with HF, in the gas", "Exchange of X in AlMe2X with HF, in the gas", "Exchange of OiPr in AlMe2(OiPr) with a co-reactant, in the gas"], "method": {"program": "Our DFT code, in Gaussian basis sets, with all electrons and scalar relativity (X2C).", "structures": "Shapes, conformers and spins were searched with the learned potential OrbMol-v2. The lowest few of each spin were then relaxed in PBE0-D3(BJ), which also gave the harmonic vibrations. That used x2c-TZVPPall on C and H, and the energies' basis on other atoms.", "energies": "Single points on those structures, each with a search for lower electronic states, in x2c-TZVPPall (quadruple zeta from K on) with added diffuse functions, and with no counterpoise correction. Open shells are unrestricted, and so is a singlet where that lowers it. Each species has the spin that is lowest in ωB97M-V, which is the main method. ωB97M(2) is a double hybrid.", "CCSD(T)": "On restricted Hartree–Fock orbitals, in x2c-TZVPPall, plus MP2's change on going to x2c-QZVPPall with added diffuse functions. Hf to Hg instead have cc-pwCVTZ-PP and cc-pwCVQZ-PP, with core potentials. The valence is correlated, with any shells just under it, and the rest is frozen. It isn't extrapolated to a complete basis.", "ωB97M-V in PySCF": "A repeat in a second code, PySCF, on the same structures, in def2-TZVPPD, which has core potentials beyond Kr and otherwise no relativity.", "thermal_terms": "An ideal gas at 1 bar, of rigid rotors with PBE0-D3(BJ)'s unscaled harmonic vibrations. The entropy of modes under about 100 cm⁻¹ is damped by Grimme's formula. Only one conformer counts, so entropies and free energies of floppy molecules are rough. All the methods share these terms, and the spin–orbit shift.", "charges_and_bond_orders": "Intrinsic charges and spin populations come from our DFT code's own form of intrinsic atomic orbitals, and bond orders are Wiberg–Mayer indices in similar orbitals.", "spin_orbit_coupling": "Only degenerate radicals' first-order lowering is counted, from their PBE0 orbitals, or for a free atom from our DFT code's built-in PBE atom."}, "check_against_measurements": "This reaction counts as unchecked, as the check had too few cases like it. On 30 measured exchange enthalpies (nearly all the mean, per ligand, of replacing all of a centre's halides, methyls or hydrides with HF or water), ωB97M-V is off by a mean of 5 kJ/mol (11%), and passes the marks that were set beforehand.", "check_of_the_search": "Of 139 random reactions that were searched again, with 2.5 times the effort and other random starts, 0 of 263 species and 2 of 32 saddles came out over 4 kJ/mol lower. The largest fall in a barrier was 41 kJ/mol (13%). The reaction enthalpies moved by a mean of 0.1 kJ/mol (0.04%). That leaves out 1 whose repeat hadn't ended.", "products_less_reactants": {"enthalpy_at_298_K_kJ_per_mol": {"ωB97M-V": -50.9, "PBE0-D3(BJ)": -49.5, "r²SCAN-D4": -52.2, "ωB97M(2)": -49.9, "CCSD(T)": -49.2, "ωB97M-V in PySCF": -51.0}, "agreement": "The 6 values agree on its sign. They span 3 kJ/mol, or 6% of ωB97M-V's.", "its_parts_kJ_per_mol": {"ωB97M-V electronic energy": -53.8, "spin–orbit shift": 0.0, "PBE0-D3(BJ) zero-point energy": 6.9, "heating to 298 K": -4.0}, "PBE0-D3(BJ)_entropy_at_298_K_J_per_mol_K": 36, "ωB97M-V_Gibbs_energy_at_1_bar_kJ_per_mol": {"298 K": -62, "500 K": -71, "700 K": -80}, "D3(BJ)_dispersion's_part_of_PBE0's_value_kJ_per_mol": 6.2}, "barrier": {"path": "One step, in the reactant's spin, in which one molecule of the co-reactant binds to the centre, and passes a hydrogen to the leaving ligand's donor atom. No other mechanism was searched, and one may be faster. Any complex of the two reactants isn't calculated here. Where a Lewis acid meets a base such as NH3 or H2O, the barrier from their complex can be higher by 100 kJ/mol or more.", "search": "It's the lowest found in 48 tries with the learned potential OrbMol-v2, refined in PBE0-D3(BJ). Only the potential's own saddle, which lies close by, was followed downhill to both sides. ", "check_against_measurements": "This kind of step is unchecked, as the check had no such case. A check on 9 measured activation energies (of β-hydride elimination from alkyls of B, Al and Ga, and of the decay of SiH4, Si2H6 and GeH4) missed its marks, as only 5 gave a saddle in PBE0. With ωB97M-V added for such saddles, 9 of the same cases give one, and ωB97M-V is off by a mean of 10 kJ/mol (6.3%), and most on Si2H6, whose saddle lies under its products. Its changes between like molecules are 83% off, and too few are clear for a verdict.", "notes": ["The saddle lies below the separate reactants, which first bind to each other."], "from_the_separate_reactants_to_the_saddle_without_tunnelling": {"enthalpy_at_298_K_kJ_per_mol": {"ωB97M-V": -40.8, "PBE0-D3(BJ)": -42.4, "r²SCAN-D4": -45.5, "ωB97M(2)": -38.7, "CCSD(T)": -37.3, "ωB97M-V in PySCF": -40.7}, "agreement": "The 6 values agree on its sign. They span 8 kJ/mol, or 20% of ωB97M-V's.", "its_parts_kJ_per_mol": {"ωB97M-V electronic energy": -44.1, "spin–orbit shift": 0.0, "PBE0-D3(BJ) zero-point energy": 8.6, "heating to 298 K": -5.3}, "PBE0-D3(BJ)_entropy_at_298_K_J_per_mol_K": -143, "ωB97M-V_Gibbs_energy_at_1_bar_kJ_per_mol": {"298 K": 2, "500 K": 32, "700 K": 62}, "D3(BJ)_dispersion's_part_of_PBE0's_value_kJ_per_mol": -6.1}, "saddle_in_PBE0-D3(BJ)": {"imaginary_wavenumber_cm⁻¹": 60, "breaking": [{"bond": "F–H", "length_Å": 0.958, "order": 0.61}, {"bond": "Al–O", "length_Å": 1.735, "order": 0.69}], "forming": [{"bond": "O–H", "length_Å": 1.587, "order": 0.16}, {"bond": "Al–F", "length_Å": 2.899, "order": 0.05}], "moving_hydrogen's_intrinsic_charge_e": 0.45, "centre's_intrinsic_charge_e": 1.28, "atoms_Å": "Al 0.000 0.000 0.000; C -1.631 -0.784 0.690; H -1.992 -0.234 1.564; H -1.484 -1.823 0.987; H -2.431 -0.753 -0.056; C 0.248 1.845 -0.569; H -0.284 2.536 0.090; H -0.155 2.001 -1.575; H 1.298 2.145 -0.592; C 2.776 -2.182 -1.811; C 2.481 -0.893 -1.073; C 3.648 -0.442 -0.218; O 1.326 -1.087 -0.266; H 3.640 -2.063 -2.468; H 1.920 -2.485 -2.415; H 2.992 -2.981 -1.098; H 2.266 -0.107 -1.810; H 3.415 0.487 0.303; H 3.889 -1.201 0.530; H 4.533 -0.277 -0.835; F 1.421 -1.203 2.222; H 1.547 -1.349 1.283"}}, "rates": {"method": "Transition-state theory for this one path, with no tunnelling or recrossing, for a free precursor molecule in 100 Pa of the co-reactant. It's capped where the step or its reverse would outrun the collisions of hard spheres 5 Å across. Where the two bind by over about 90 kJ/mol, most of the precursor can be held as their complex, and reacts more slowly than this. It's the forward rate alone, in the high-pressure limit, so a small molecule at a reactor's pressure can be far slower, and a surface far faster. The rates aren't checked against measurements, and an error of 10 kJ/mol changes one 8-fold at 300 °C. The methods share their entropies, whose error can be tenfold too, and isn't in the spread.", "200 °C": {"log10_of_the_rate_per_s": {"ωB97M-V": 6.9, "PBE0-D3(BJ)": 7.0, "r²SCAN-D4": 7.0, "ωB97M(2)": 6.7, "CCSD(T)": 6.5}, "spread_across_methods_in_powers_of_ten": 0.4, "at the cap that the reactants' meeting sets": ["PBE0-D3(BJ)", "r²SCAN-D4"], "in_ωB97M-V": {"set_by": "the saddle", "ΔH_kJ_per_mol": -42, "log10_of_the_prefactor_of_exp(−ΔH/RT)_per_s": 2.3}}, "300 °C": {"log10_of_the_rate_per_s": {"ωB97M-V": 6.2, "PBE0-D3(BJ)": 6.3, "r²SCAN-D4": 6.6, "ωB97M(2)": 6.0, "CCSD(T)": 5.9}, "spread_across_methods_in_powers_of_ten": 0.7, "in_ωB97M-V": {"set_by": "the saddle", "ΔH_kJ_per_mol": -42, "log10_of_the_prefactor_of_exp(−ΔH/RT)_per_s": 2.3}}, "400 °C": {"log10_of_the_rate_per_s": {"ωB97M-V": 5.7, "PBE0-D3(BJ)": 5.8, "r²SCAN-D4": 6.0, "ωB97M(2)": 5.5, "CCSD(T)": 5.4}, "spread_across_methods_in_powers_of_ten": 0.6, "in_ωB97M-V": {"set_by": "the saddle", "ΔH_kJ_per_mol": -42, "log10_of_the_prefactor_of_exp(−ΔH/RT)_per_s": 2.4}}}, "species": [{"species": "AlMe2(OiPr)", "name": "isopropoxodimethylaluminium (DMAI)", "formula": "C5H13AlO", "spin": "singlet", "starts_relaxed": {"by the learned potential": 32, "by DFT, until clearly higher": 3}, "in_PBE0-D3(BJ)": {"bonds_to_the_centre": [{"ligand": "Me", "count": 2, "distances_Å": {"Al–C": 1.944}, "bond_order": 0.83, "relaxed_force_constant_N_per_m": 237, "ligand's_intrinsic_charge_e": -0.38}, {"ligand": "OiPr", "count": 1, "distances_Å": {"Al–O": 1.697}, "bond_order": 0.82, "relaxed_force_constant_N_per_m": 389, "ligand's_intrinsic_charge_e": -0.49}], "angles_degrees": {"C–Al–C": [125], "C–Al–O": [116, 118]}, "centre's_charge_e": {"intrinsic": 1.26, "Bader": 2.36}, "dipole_moment_D": 0.89, "highest_filled_level_eV": -7.51, "orbital_gap_eV": 7.06, "zero_point_energy_kJ_per_mol": 444.2, "entropy_at_298_K_J_per_mol_K": 440, "strongest_harmonic_infrared_bands_[cm⁻¹,km/mol]": [[720, 120], [765, 130], [1066, 127], [1202, 150], [3127, 124]], "atoms_Å": "Al 0.000 0.000 0.000; C -1.861 -0.371 -0.423; H -2.332 -0.948 0.379; H -1.961 -0.948 -1.344; H -2.444 0.548 -0.528; C 0.615 1.293 1.327; H -0.212 1.831 1.797; H 1.281 2.037 0.880; H 1.185 0.806 2.124; C 3.123 -0.512 -2.158; C 2.566 -0.912 -0.805; C 3.035 -2.294 -0.392; O 1.161 -0.894 -0.857; H 4.215 -0.514 -2.149; H 2.783 0.488 -2.433; H 2.779 -1.211 -2.923; H 2.924 -0.188 -0.057; H 2.632 -2.560 0.587; H 2.689 -3.036 -1.115; H 4.125 -2.339 -0.340"}}, {"species": "HF", "name": "hydrogen fluoride", "formula": "HF", "smiles": "F", "spin": "singlet"}, {"species": "AlMe2F", "name": "fluorodimethylaluminium", "formula": "C2H6AlF", "spin": "singlet", "starts_relaxed": {"by the learned potential": 16, "by DFT, until clearly higher": 1}, "in_PBE0-D3(BJ)": {"bonds_to_the_centre": [{"ligand": "Me", "count": 2, "distances_Å": {"Al–C": 1.942}, "bond_order": 0.82, "relaxed_force_constant_N_per_m": 238, "ligand's_intrinsic_charge_e": -0.39}, {"ligand": "F", "count": 1, "distances_Å": {"Al–F": 1.659}, "bond_order": 0.66, "relaxed_force_constant_N_per_m": 427, "ligand's_intrinsic_charge_e": -0.61}], "angles_degrees": {"C–Al–C": [127], "C–Al–F": [116, 117]}, "centre's_charge_e": {"intrinsic": 1.38, "Bader": 2.37}, "dipole_moment_D": 1.95, "highest_filled_level_eV": -7.94, "orbital_gap_eV": 7.37, "zero_point_energy_kJ_per_mol": 192.0, "entropy_at_298_K_J_per_mol_K": 345, "strongest_harmonic_infrared_bands_[cm⁻¹,km/mol]": [[213, 22], [696, 85], [729, 139], [846, 193], [1222, 54]], "atoms_Å": "Al 0.000 0.000 0.000; C -1.895 0.129 -0.402; H -2.464 -0.635 0.134; H -2.076 -0.039 -1.468; H -2.312 1.106 -0.149; C 1.194 1.463 0.452; H 0.687 2.243 1.025; H 1.573 1.937 -0.460; H 2.062 1.124 1.020; F 0.666 -1.518 -0.082"}}, {"species": "iPrOH", "name": "isopropanol", "formula": "C3H8O", "smiles": "CC(C)O", "spin": "singlet"}], "run_times": ["search over shapes, conformers and spins, with the learned potential OrbMol-v2, 4 runs (2 to 20 atoms): 10 to 75 s each on 4 vCPUs (AMD EPYC, Intel Xeon).", "PBE0-D3(BJ) relaxations and vibrations, in our DFT code (20 atoms): 104 s on 8 vCPUs (AMD EPYC).", "single points in four functionals, with PBE0's charges and bond orders, in our DFT code, 2 runs (20 to 22 atoms): 52 to 69 s each on 8 vCPUs (AMD EPYC).", "PBE0-D3(BJ) relaxations and vibrations, in our DFT code, 3 runs (2 to 12 atoms): 4 to 23 s each on 4 vCPUs (AMD EPYC).", "single points in four functionals, with PBE0's charges and bond orders, in our DFT code, 3 runs (2 to 12 atoms): 9 to 40 s each on 4 vCPUs (AMD EPYC).", "CCSD(T) in a triple-zeta basis, and MP2 in a quadruple-zeta one, in our DFT code (20 atoms): 136 s on 16 vCPUs (AMD EPYC).", "CCSD(T) in a triple-zeta basis, and MP2 in a quadruple-zeta one, in our DFT code (2 atoms): 3 s on 4 vCPUs (AMD EPYC).", "CCSD(T) in a triple-zeta basis, and MP2 in a quadruple-zeta one, in our DFT code, 2 runs (10 to 12 atoms): 12 to 17 s each on 8 vCPUs (AMD EPYC).", "search for the saddle point, with the learned potential OrbMol-v2 (22 atoms): 961 s on 4 vCPUs (AMD EPYC).", "PBE0-D3(BJ) saddle search and vibrations, in our DFT code (22 atoms): 65 s on 8 vCPUs (AMD EPYC).", "CCSD(T) in a triple-zeta basis, and MP2 in a quadruple-zeta one, in our DFT code (22 atoms): 186 s on 32 vCPUs (AMD EPYC)."]}